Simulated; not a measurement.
{"material": "amorphous SiO₂/largely crystalline HfO₂ with an oxide layer of Ce", "family": "dipole layers between amorphous silica and largely crystalline hafnia", "design": {"dopant": "Ce", "codopant": null, "share": 50}, "added_cations_1e14_per_cm2": {"Ce": 7.26}, "method": "Learned potentials made this structure. NEP89 quenched the two films, and PET-MAD relaxed them, and then, with every mass set to 25 u, melted the middle of the stack at 5000 K, held it at 3200 K for 4.5 ps, cooled it to 1400 K in 9 ps and then to 100 K, and relaxed it. r²SCAN at 500 eV (PAW, Γ point, dipole correction) then relaxed it for up to 12 steps, towards 0.12 eV/Å. Atoms tagged 0 stayed where the potentials put them, and those tagged 2 moved as one body. The undoped stacks' and crystalline oxides' values were calculated beforehand in the DFT code, with the same PAW files. A threshold shift is the vacuum step of a blank, which is the same stack with a layer of HfO₂, less this stack's.", "check_against_measurements": "This method missed its check: for six elements, differences between mean shifts were 0.32 V off, where 0.25 was allowed and predicting no change gives 0.44. That supports a large change's direction, and not its size. The other quantities are unchecked. No measured shift was compared for Ce.", "limits": "There is no silicon channel, gate metal or fixed charge, and the layer was put at the interface by hand. The potentials have no explicit long-range electrostatics. PET-MAD's energies favour large dipoles more than r²SCAN's do, so it probably exaggerates differences between layers. The slab's free faces can set its gap. The melt's height is fixed by an assumed volume for each oxide, which the added thickness mostly repeats.", "note": "This is one small glass. Its step scatters from glass to glass by 0.6 to 1.2 V, depending on the layer, so only the mean of many is a prediction. A state's shares are as the DFT code divides it among the atoms, and another division would give other shares.", "zero_of_the_shifts": "The blank only adds HfO₂ to HfO₂, which should shift nothing, yet its vacuum step lies 0.26 ± 0.05 V from that of the stack with no layer, for an unknown cause. So the zero of these shifts is unsure by about that much, and those from the blank were mostly more negative than the measured ones.", "threshold_shift_of_all_cells_V": {"mean": -0.481, "standard_error": 0.057, "cells": 124, "mean_from_the_stack_with_no_layer": -0.22}, "r2SCAN": {"vacuum_step_hafnia_less_silica_eV": -0.781, "slab_gap_eV": 1.117, "highest_filled_state_shares": {"Si": 0.0, "O": 0.95, "Hf": 0.04, "Ce": 0.0}, "lowest_empty_state_shares": {"Si": 0.0, "O": 0.03, "Hf": 0.0, "Ce": 0.96}, "threshold_shift_V": -1.36, "largest_force_left_eV_per_angstrom": 0.114, "dopants": {"Ce": {"effective_coordination_number": 4.77, "oxygen_bond_angstrom": 2.219, "share_of_its_oxygens_on_Si": 0.38, "share_of_its_oxygens_on_Hf": 0.62}}, "Si_O_Si_bridges": 41, "oxygens_on_one_Si": 14, "O_O_bonds": 0}, "structure_from_the_learned_potentials": {"cell_angstrom": [10.5, 10.5, 30.0], "elements": "Si Si O O O Si O Si Si O O Si O O Si O O O O O O Si O O Si Si Si Si O O O Si O O O O Si O Si O O O O O Si O O O Si O O Si O Si O O Si O O O Si O Si O O O O O Si O Si O Hf O Hf O O O O O O O O O Hf Hf Hf Hf O O O O O O O Hf Hf Hf O O O O O Hf Hf O O O O Hf O Hf O O O Hf O Hf Hf O Hf O O Hf O O O O Hf Hf Hf O Hf O O O O O Hf O Hf O O O Ce Ce Ce O O O O O O O Ce O O O Ce O Ce Ce O O Ce O O O", "tags": "110100111011100001001011010000100110001000000011011111000101111100111011111111111121212121222112112221222221222212122122121212212121112121111222111111111111111111111111", "positions_angstrom": [[0.089, 9.04, 12.88], [5.65, 7.453, 9.742], [6.332, 1.3, 5.438], [4.35, 6.55, 10.222], [5.314, 8.679, 8.645], [4.929, 1.329, 6.291], [5.711, 1.481, 12.12], [8.812, 4.471, 10.627], [7.904, 10.212, 13.269], [9.841, 3.925, 7.165], [7.515, 5.023, 11.438], [7.42, 4.948, 17.071], [0.948, 1.477, 11.293], [1.359, 10.039, 5.684], [8.41, 9.022, 7.632], [3.289, 8.158, 5.864], [5.456, 6.79, 6.661], [7.803, 6.935, 13.155], [3.045, 9.826, 7.877], [9.927, 9.384, 7.203], [6.353, 7.617, 11.188], [8.284, 3.799, 7.626], [1.683, 4.907, 12.739], [7.778, 10.092, 11.641], [10.483, 0.13, 6.329], [1.612, 1.218, 12.734], [7.74, 1.018, 6.212], [6.879, 6.454, 7.355], [4.402, 2.863, 6.371], [0.426, 1.409, 7.2], [9.312, 3.048, 11.248], [3.821, 6.833, 6.644], [3.861, 0.31, 5.601], [8.721, 3.96, 17.059], [4.54, 10.428, 15.404], [8.003, 7.577, 7.027], [0.567, 2.962, 7.591], [3.082, 6.84, 8.122], [10.314, 2.073, 10.378], [7.867, 2.301, 7.198], [8.279, 9.181, 9.224], [9.19, 0.723, 5.458], [6.716, 6.516, 8.975], [3.444, 5.372, 6.017], [4.472, 10.071, 8.65], [1.948, 3.514, 7.016], [8.277, 1.25, 13.6], [4.592, 7.877, 14.661], [2.856, 9.693, 6.247], [5.918, 4.247, 17.148], [0.592, 2.984, 16.157], [3.3, 5.732, 9.275], [4.314, 0.024, 10.226], [5.057, 9.399, 14.28], [8.104, 3.951, 9.218], [0.556, 2.949, 9.209], [3.469, 4.04, 6.967], [3.185, 1.301, 12.398], [7.447, 10.14, 6.994], [7.512, 8.077, 18.885], [6.734, 6.324, 12.149], [5.42, 5.618, 12.759], [1.186, 5.632, 11.352], [1.195, 10.196, 13.172], [3.98, 4.497, 8.472], [5.157, 0.792, 7.825], [2.049, 5.099, 10.044], [9.424, 0.824, 9.864], [4.463, 0.493, 11.813], [7.414, 4.981, 6.93], [8.93, 9.909, 10.518], [10.144, 9.134, 11.287], [7.659, 6.72, 20.404], [7.543, 5.37, 18.705], [7.615, 1.285, 20.4], [1.113, 2.319, 13.786], [0.426, 5.304, 18.717], [0.809, 0.062, 18.564], [5.911, 5.478, 20.691], [2.417, 7.916, 20.82], [4.17, 5.28, 18.86], [2.389, 4.903, 17.096], [2.364, 9.617, 24.554], [2.397, 0.181, 20.558], [2.361, 2.932, 23.028], [1.794, 3.969, 14.871], [5.861, 8.181, 23.034], [0.63, 1.285, 20.335], [4.112, 6.778, 22.548], [5.738, 2.705, 20.892], [9.363, 9.613, 24.559], [7.611, 9.3, 22.741], [2.361, 1.556, 24.501], [9.361, 7.874, 20.928], [9.354, 0.213, 20.238], [4.114, 0.267, 24.126], [4.122, 6.61, 20.442], [0.863, 6.488, 17.108], [2.362, 6.807, 24.504], [0.612, 9.3, 22.738], [0.615, 6.779, 22.547], [4.41, 7.86, 18.793], [0.612, 4.05, 22.736], [5.862, 2.933, 23.028], [7.613, 0.266, 24.127], [2.36, 4.365, 24.555], [7.61, 6.78, 22.548], [2.29, 5.433, 20.497], [4.111, 1.529, 22.544], [7.612, 5.516, 24.127], [0.614, 1.528, 22.543], [9.362, 2.932, 23.028], [9.379, 2.651, 20.882], [5.863, 4.361, 24.557], [4.295, 0.059, 18.663], [4.112, 5.516, 24.129], [7.613, 1.528, 22.544], [5.895, 9.298, 19.304], [0.613, 5.516, 24.126], [9.362, 6.803, 24.501], [9.334, 3.907, 19.188], [4.112, 4.051, 22.74], [9.288, 5.381, 20.588], [9.362, 8.182, 23.032], [9.815, 7.72, 16.555], [4.115, 9.303, 22.737], [9.362, 1.552, 24.497], [0.6, 7.858, 18.823], [2.363, 8.183, 23.031], [4.089, 1.352, 20.397], [0.613, 0.267, 24.124], [5.862, 7.977, 20.922], [2.329, 4.038, 19.056], [3.322, 5.519, 14.782], [5.861, 9.61, 24.562], [0.464, 7.626, 13.531], [9.363, 4.363, 24.555], [0.6, 2.806, 18.981], [5.812, 4.018, 19.309], [2.419, 2.708, 20.823], [0.507, 6.63, 20.45], [5.863, 1.551, 24.496], [7.613, 4.051, 22.738], [5.859, 6.802, 24.503], [3.418, 6.721, 13.027], [6.852, 3.023, 13.215], [9.38, 2.211, 15.505], [4.471, 9.606, 12.732], [8.375, 3.909, 14.141], [6.382, 2.286, 15.194], [10.098, 5.478, 10.856], [5.842, 0.18, 20.772], [7.541, 2.826, 19.112], [0.406, 5.542, 15.37], [4.818, 1.819, 16.43], [9.207, 0.431, 16.635], [9.208, 9.344, 13.751], [7.372, 6.162, 16.049], [9.261, 9.54, 18.212], [2.517, 7.602, 16.928], [4.189, 6.259, 16.662], [9.159, 6.799, 14.718], [3.399, 2.838, 15.489], [1.917, 7.089, 11.516], [2.44, 9.221, 18.842], [6.668, 9.588, 14.089], [4.095, 2.747, 18.806], [7.27, 0.148, 18.65]]}, "structure_after_r2SCAN": {"cell_angstrom": [10.5, 10.5, 30.0], "elements": "Si Si O O O Si O Si Si O O Si O O Si O O O O O O Si O O Si Si Si Si O O O Si O O O O Si O Si O O O O O Si O O O Si O O Si O Si O O Si O O O Si O Si O O O O O Si O Si O Hf O Hf O O O O O O O O O Hf Hf Hf Hf O O O O O O O Hf Hf Hf O O O O O Hf Hf O O O O Hf O Hf O O O Hf O Hf Hf O Hf O O Hf O O O O Hf Hf Hf O Hf O O O O O Hf O Hf O O O Ce Ce Ce O O O O O O O Ce O O O Ce O Ce Ce O O Ce O O O", "tags": "110100111011100001001011010000100110001000000011011111000101111100111011111111111121212121222112112221222221222212122122121212212121112121111222111111111111111111111111", "positions_angstrom": [[0.116, 9.211, 12.843], [5.629, 7.454, 9.71], [6.332, 1.3, 5.438], [4.358, 6.52, 10.21], [5.314, 8.679, 8.645], [4.929, 1.329, 6.291], [5.698, 1.585, 12.012], [8.797, 4.562, 10.595], [7.91, 10.348, 13.224], [9.841, 3.925, 7.165], [7.485, 5.139, 11.37], [7.355, 5.232, 16.88], [0.837, 1.476, 11.288], [1.359, 10.039, 5.684], [8.41, 9.022, 7.632], [3.289, 8.158, 5.864], [5.456, 6.79, 6.661], [7.865, 7.128, 12.973], [3.045, 9.826, 7.877], [9.927, 9.384, 7.203], [6.276, 7.727, 11.149], [8.284, 3.799, 7.626], [1.64, 5.096, 12.666], [7.744, 10.15, 11.613], [10.483, 0.13, 6.329], [1.608, 1.352, 12.687], [7.74, 1.018, 6.212], [6.879, 6.454, 7.355], [4.402, 2.863, 6.371], [0.426, 1.409, 7.2], [9.313, 3.163, 11.25], [3.821, 6.833, 6.644], [3.861, 0.31, 5.601], [8.684, 4.288, 16.855], [4.547, 10.663, 15.328], [8.003, 7.577, 7.027], [0.567, 2.962, 7.591], [3.082, 6.84, 8.122], [10.249, 2.133, 10.364], [7.867, 2.301, 7.198], [8.279, 9.181, 9.224], [9.19, 0.723, 5.458], [6.716, 6.516, 8.975], [3.444, 5.372, 6.017], [4.472, 10.071, 8.65], [1.948, 3.514, 7.016], [8.254, 1.4, 13.502], [4.598, 8.081, 14.638], [2.856, 9.693, 6.247], [5.865, 4.517, 16.968], [0.606, 3.223, 16.04], [3.293, 5.728, 9.263], [4.291, 0.044, 10.202], [5.066, 9.595, 14.247], [8.104, 3.951, 9.218], [0.556, 2.949, 9.209], [3.469, 4.04, 6.967], [3.163, 1.434, 12.271], [7.447, 10.14, 6.994], [7.449, 8.395, 18.673], [6.732, 6.452, 12.097], [5.428, 5.792, 12.769], [1.158, 5.749, 11.254], [1.224, 10.348, 13.21], [3.98, 4.497, 8.472], [5.157, 0.792, 7.825], [2.028, 5.112, 10.01], [9.305, 0.931, 9.827], [4.449, 0.603, 11.744], [7.414, 4.981, 6.93], [8.897, 9.992, 10.488], [10.164, 9.306, 11.258], [7.604, 7.05, 20.202], [7.47, 5.695, 18.494], [7.56, 1.62, 20.198], [1.147, 2.513, 13.688], [0.398, 5.606, 18.54], [0.737, 0.365, 18.389], [5.866, 5.814, 20.503], [2.385, 8.274, 20.59], [4.128, 5.608, 18.681], [2.377, 5.198, 16.919], [2.31, 9.963, 24.34], [2.354, 0.522, 20.337], [2.308, 3.279, 22.814], [1.796, 4.194, 14.754], [5.807, 8.528, 22.82], [0.568, 1.596, 20.136], [4.058, 7.125, 22.334], [5.685, 3.035, 20.685], [9.309, 9.959, 24.344], [7.558, 9.647, 22.527], [2.307, 1.903, 24.286], [9.312, 8.218, 20.688], [9.291, 0.545, 20.055], [4.06, 0.614, 23.911], [4.076, 6.959, 20.24], [0.846, 6.779, 16.937], [2.308, 7.154, 24.289], [0.558, 9.646, 22.524], [0.561, 7.126, 22.333], [4.372, 8.19, 18.568], [0.558, 4.397, 22.521], [5.808, 3.28, 22.814], [7.559, 0.612, 23.912], [2.306, 4.712, 24.341], [7.557, 7.127, 22.333], [2.245, 5.779, 20.306], [4.057, 1.876, 22.33], [7.559, 5.863, 23.913], [0.561, 1.875, 22.328], [9.308, 3.279, 22.814], [9.316, 2.99, 20.669], [5.81, 4.708, 24.343], [4.261, 0.401, 18.457], [4.058, 5.863, 23.915], [7.56, 1.875, 22.33], [5.844, 9.638, 19.101], [0.559, 5.862, 23.912], [9.309, 7.15, 24.287], [9.292, 4.234, 18.993], [4.059, 4.397, 22.526], [9.228, 5.718, 20.373], [9.308, 8.529, 22.818], [9.75, 7.944, 16.41], [4.061, 9.649, 22.523], [9.308, 1.899, 24.283], [0.589, 8.163, 18.608], [2.31, 8.53, 22.817], [4.039, 1.678, 20.201], [0.559, 0.614, 23.91], [5.804, 8.319, 20.707], [2.276, 4.352, 18.9], [3.265, 5.806, 14.619], [5.808, 9.957, 24.348], [0.54, 7.794, 13.443], [9.309, 4.71, 24.341], [0.55, 3.121, 18.795], [5.761, 4.351, 19.137], [2.38, 3.053, 20.614], [0.452, 6.963, 20.249], [5.81, 1.897, 24.281], [7.559, 4.397, 22.524], [5.806, 7.148, 24.289], [3.375, 6.98, 12.905], [6.82, 3.167, 13.094], [9.364, 2.475, 15.369], [4.463, 9.746, 12.704], [8.388, 4.088, 13.968], [6.419, 2.518, 15.105], [10.071, 5.591, 10.765], [5.787, 0.507, 20.577], [7.484, 3.154, 18.9], [0.394, 5.76, 15.243], [4.827, 2.094, 16.344], [9.161, 0.668, 16.454], [9.226, 9.497, 13.705], [7.26, 6.422, 15.834], [9.208, 9.81, 18.042], [2.493, 7.886, 16.721], [4.165, 6.544, 16.503], [9.15, 6.96, 14.6], [3.456, 3.137, 15.315], [1.901, 7.212, 11.332], [2.394, 9.544, 18.621], [6.684, 9.742, 14.081], [4.05, 3.07, 18.6], [7.223, 0.475, 18.45]]}, "run_times": ["melt and quench of 2 cells with the learned potential PET-MAD, 64 runs (168 atoms): 2,114 to 5,692 s each on 4 vCPUs (AMD EPYC, Intel Xeon).", "r²SCAN relaxation, 128 runs (168 atoms): 595 to 18,327 s each on 16 vCPUs (AMD EPYC, Intel Xeon).", "HSE06 single point, 4 runs (168 atoms): 548 to 1,435 s each on 16 vCPUs (AMD EPYC, Intel Xeon)."]}